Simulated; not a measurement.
{"material": "amorphous Si₅₆B₂₉Al₁₅ oxynitride with 30% N", "nominal_atomic_percent": {"Al": 5.89, "B": 11.38, "N": 18.23, "O": 42.53, "Si": 21.98}, "how_its_cells_were_made": "The learned potential PET-MAD-S 1.6 cooled 6 melts of about 102 atoms (starting temperature 3900 to 4500 K) at 110 to 120 K/ps, with its pressure corrected to DFT's, to 45% of their starting temperature, and then to 300 K in a few ps. VASP, in r²SCAN+rVV10 without spin, then relaxed each glass's atoms and volume at 0 K. Springs kept the hot anions from pairing. So fast a quench leaves more disorder than a real glass has, and the composition may really crystallise or unmix.", "caution": "Some of these results are doubtful; see the notes after them.", "cell": "Number 2 of 6. One cell's values scatter about the glass's.", "atoms_in_the_cell": {"Al": 6, "B": 12, "N": 18, "O": 44, "Si": 22}, "structure": {"method": "A learned potential's quench, last relaxed in r²SCAN+rVV10 by our DFT code.", "cubic_cell_side_angstrom": 10.936, "positions_angstrom": {"Al": [[2.0, 0.45, 9.01], [8.56, 7.94, 0.43], [2.08, 4.73, 5.69], [6.56, 4.38, 8.42], [4.87, 9.51, 10.06], [4.25, 10.02, 1.88]], "B": [[10.73, 6.37, 5.09], [9.9, 3.42, 1.55], [4.26, 8.96, 4.14], [7.25, 1.16, 4.99], [4.66, 6.34, 9.11], [6.85, 10.06, 1.07], [8.94, 2.34, 3.48], [5.42, 10.05, 7.64], [4.66, 4.0, 6.45], [10.65, 3.02, 5.26], [4.52, 4.24, 4.15], [5.71, 0.74, 0.98]], "N": [[4.16, 8.7, 0.62], [1.8, 10.41, 7.38], [2.75, 7.67, 7.16], [3.87, 7.65, 4.7], [6.1, 4.62, 1.54], [1.12, 3.19, 5.81], [5.86, 9.05, 8.57], [10.51, 2.92, 0.33], [1.25, 6.23, 5.27], [3.88, 4.47, 5.45], [4.34, 3.44, 0.3], [3.44, 6.62, 9.59], [5.35, 3.3, 7.35], [5.84, 6.14, 8.57], [9.69, 6.24, 6.15], [10.53, 4.14, 8.34], [1.22, 0.58, 5.0], [10.27, 2.25, 4.13]], "O": [[2.09, 2.2, 1.0], [1.56, 3.71, 9.66], [2.2, 4.97, 7.57], [6.45, 1.88, 0.93], [5.64, 0.49, 7.8], [3.64, 6.05, 1.25], [10.25, 10.05, 6.36], [3.54, 9.85, 3.43], [7.94, 9.39, 1.19], [5.93, 6.53, 3.25], [3.37, 1.4, 9.63], [6.15, 10.61, 10.85], [7.77, 1.95, 4.02], [8.58, 8.51, 5.12], [10.74, 5.56, 10.73], [0.84, 6.95, 8.89], [3.56, 1.62, 6.23], [3.76, 4.22, 3.02], [10.29, 4.59, 2.13], [0.34, 0.78, 2.07], [1.41, 8.85, 5.15], [1.55, 1.95, 7.8], [3.31, 9.76, 9.18], [7.98, 4.75, 7.57], [6.71, 6.85, 5.68], [7.34, 7.52, 10.23], [10.32, 6.6, 3.81], [8.18, 5.06, 3.52], [0.82, 0.57, 10.3], [8.05, 7.69, 7.67], [1.61, 7.48, 0.41], [6.84, 3.64, 9.94], [5.87, 4.14, 4.17], [6.0, 1.49, 5.42], [10.1, 8.15, 10.6], [9.65, 3.65, 5.89], [9.93, 10.49, 3.85], [4.41, 9.74, 6.74], [8.78, 6.76, 1.66], [5.67, 8.98, 4.19], [8.93, 2.66, 2.15], [7.9, 0.08, 5.53], [4.24, 0.78, 1.05], [6.04, 10.66, 2.07]], "Si": [[4.35, 4.64, 1.53], [9.48, 4.74, 7.09], [0.31, 7.09, 10.44], [6.83, 7.67, 8.73], [6.1, 3.36, 0.37], [8.27, 7.26, 6.13], [5.62, 7.39, 4.58], [3.22, 7.31, 0.34], [0.89, 10.14, 5.99], [5.12, 1.63, 6.75], [2.25, 6.54, 8.3], [0.01, 4.1, 10.09], [1.19, 3.59, 8.04], [0.63, 1.54, 0.64], [3.08, 9.31, 7.6], [9.12, 10.02, 5.19], [6.65, 5.08, 3.07], [1.94, 1.65, 6.14], [9.41, 5.82, 2.74], [0.08, 0.78, 3.68], [2.32, 7.54, 5.46], [3.43, 2.03, 0.15]]}}, "density": {"method": "The volume that VASP's r²SCAN+rVV10 gave after the learned potential's quench.", "known_error": "It was 4% from the measured density (root mean square) in 45 oxide glasses and dense films.", "g_per_cm3": 2.37}, "thermal_conductivity": {"method": "Calculated by the harmonic theory of Allen and Feldman, in r²SCAN+rVV10 without spin, by our plane-wave PAW DFT code. That relaxed the cell's atoms again at its volume, to 0.003 eV/Å, and found its force constants by perturbation theory, at 500 eV and Γ. They were interpolated to 4×4×4 wavevectors, with the long-ranged forces of the Born charges. A mode's diffusivity sums its couplings to the others by the heat flux, and we gave that sum's delta function a Gaussian's standard deviation of 1.7 meV, which is four spacings of the lower half of the modes. The modes have Bose–Einstein statistics, and the structure is frozen at every temperature. Anharmonicity, the long free paths of sound waves, any electrons' heat and a film's interfaces are left out.", "known_error": "It usually reads low, and it failed its check on films. For about 55 bulk oxide glasses at room temperature, it gave a median 0.8 of the measured value, and 0.65 to 1.1 for eight in ten. About a quarter of those were measured as diffusivities, which we multiplied by our own heat capacities. For 19 oxide and nitride films the median was 0.8 too, but that range was 0.5 to 1.6, and it predicted the changes between one laboratory's films no better than assuming none. In–Zn and In–Ga–Zn oxides read 0.45 to 0.75, and no oxide of Hf or Zr could be checked. Other temperatures are nearly unchecked, and the cold values can be much lower still, as Si₃N₄'s was at 100 K.", "at_300_k_w_per_m_k": 0.903, "along_x_y_and_z_at_300_k_w_per_m_k": [0.956, 0.894, 0.86], "by_temperature_w_per_m_k": {"100 K": 0.406, "150 K": 0.592, "200 K": 0.727, "250 K": 0.827, "300 K": 0.903, "400 K": 1.01, "500 K": 1.07, "600 K": 1.12}}, "dielectric_response": {"method": "Perturbation theory in r²SCAN+rVV10 by our DFT code, on a shifted 2×2×2 mesh, with the ions' part from the harmonic modes at Γ. One soft mode can dominate that part in a cell.", "known_error": "These weren't themselves checked against measurements. In 356 oxide cells both constants were a median 2% above those of a method in VASP, whose static constant erred by about 25% against measured oxides. That one was 1.6 to 1.8 times too high for five of nine films with much La or Zr, and only 0.4 to 0.6 of the four highest measured constants, those of Nb₂O₅, SrTa₂O₆, LaLuO₃ and a bismuth borate.", "electronic_dielectric_constant": 2.61, "static_dielectric_constant": 5.59, "mean_born_charges_e": {"Al": 2.7, "B": 2.01, "N": -2.0, "O": -1.69, "Si": 3.18}}, "notes_on_the_results": {"caution": ["In this cell, as last relaxed in r²SCAN+rVV10 by our DFT code, boron has only two neighbours within 2 Å at 2 of 12 sites. The learned potential's fast quench often leaves such atoms, which a real glass needn't have. In r²SCAN+rVV10, cells with them typically have a harmonic mode at 1,800 to 2,100 cm⁻¹, which cells without them lack."]}, "run_times": ["r²SCAN+rVV10 relaxation, perturbation theory with a field and Allen–Feldman sums in our DFT code (102 atoms): 436 s on 16 vCPUs (AMD EPYC)."]}